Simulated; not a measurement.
{"formula": "HgSe", "space_group": "Pnma", "property": "band gap", "method": {"name": "HSE06, without phonons or spin–orbit coupling, but for the values that name the coupling", "program": "dft", "known_error": "In our tests on 27 semiconductors to which it gave under 1 eV, HSE06 missed the measured gap by 0.2 eV on average."}, "notes": ["The change that spin–orbit coupling makes to the gap is from HSE06 made self-consistent with it."], "caution": "The crystal's structure or ground state is in some doubt; see the notes after the results.", "values": {"band_gap_eV": 0.79, "gap_type": "direct", "valence_top_at": "Γ", "conduction_bottom_at": "Γ", "least_direct_gap_eV": 0.79, "band_gap_with_spin_orbit_eV": 0.77, "least_direct_gap_with_spin_orbit_eV": 0.77}, "measured": ["Measured on HgSe (F-43m): band gap 0.0 eV (zero-gap material)."], "structure": {"cell": {"a": 8.348, "b": 4.155, "c": 6.31}, "sites": [["Hg", "4c", 0.2137, 0.25, 0.0714], ["Se", "4c", 0.4147, 0.25, 0.7633]], "relaxed_in": "r²SCAN+rVV10", "starting_structure": "a calculated one from the Alexandria database"}, "ground_state": {"method": "r²SCAN+rVV10", "program": "dft", "energy_above_hull_meV_per_atom": 46, "band_gap_eV": 0.39, "band_gap_with_spin_orbit_eV": 0.39, "magnetic_order": "none"}, "notes_on_the_results": {"notes": ["The coupling changes the ground state's gap by at most a third, and on average narrows its direct gaps by under a third of the least one, so the bands are taken not to be inverted by it.", "The remaining notes are on the crystal's structure and ground state.", "The crystal lies 46 meV per atom above another structure of this formula, one from the Materials Project in space group P3_221.", "Another structure of this formula, a measured one (COD 9000047) in space group F-43m, lies 21 meV per atom below the crystal."]}, "run_times": {"this_property": ["HSE06 single point with band energies, 3 runs (8 atoms): from 12 s (32 k-points, bands at 1 k-point) to 27 s (108 k-points, bands at 2 k-points) on 16 vCPUs (AMD EPYC), summing to 55 s.", "HSE06+SOC single point (8 atoms, 45 k-points): 95 s on 16 vCPUs (AMD EPYC).", "Together these used 40 vCPU-minutes."]}}